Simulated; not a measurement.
{"formula": "LiZnI3", "space_group": "P-1", "property": "spin–orbit splittings at the band edges", "method": {"name": "r²SCAN with spin–orbit coupling", "program": "dft", "known_error": "In our tests on 11 semiconductors with no atom heavier than tellurium, r²SCAN's split-off energies were typically 5% under the measured ones (in Carrier and Wei, arXiv:cond-mat/0403409), while its gaps are usually too narrow, and its spin splittings have had only one test against measurement (Sakano et al., arXiv:1205.3005)."}, "notes": ["The bands, and so the gap, were made self-consistent with spin–orbit coupling, with no atom moved.", "The crystal has an inversion, which with time reversal keeps every level twofold, so no band's spins are split.", "Coordinates of k are in the reciprocal axes of the conventional cell.", "The remaining notes are on the crystal's structure and ground state.", "The gap of a halide in r²SCAN+rVV10 is typically 25 to 35% too narrow, by our tests.", "With spin–orbit coupling a gap in r²SCAN+rVV10 is usually too narrow, so it needn't be nearer the real one than the gap without."], "caution": "Some of these results are doubtful; see the notes after them.", "values": {"r²SCAN_gap_without_the_coupling_eV": 3.48, "r²SCAN_gap_with_the_coupling_eV": 3.24, "valence_top_at": "Γ", "conduction_bottom_at": "near k = (0.33, 0.32, −0.3)", "valence_spin_splitting_meV": 0, "valence_spin_splitting_coefficient_α_eV_Å": 0, "conduction_spin_splitting_meV": 0, "conduction_spin_splitting_coefficient_α_eV_Å": 0}, "structure": {"cell": {"a": 7.585, "b": 7.54, "c": 7.154, "alpha": 91.98, "beta": 89.44, "gamma": 119.42}, "sites": [["Li", "2i", 0.1892, 0.1568, 0.1446], ["Zn", "2i", 0.1863, 0.5142, 0.8551], ["I", "2i", 0.1747, 0.1736, 0.7546], ["I", "2i", 0.1716, 0.518, 0.2324], ["I", "2i", 0.4762, 0.8341, 0.7274]], "relaxed_in": "r²SCAN+rVV10", "starting_structure": "a calculated one from the Alexandria database"}, "ground_state": {"method": "r²SCAN+rVV10", "program": "dft", "energy_above_hull_meV_per_atom": 37, "magnetic_order": "none"}, "notes_on_the_results": {"notes": ["Without the coupling, the valence edge at Γ has three levels within 368 meV. With it, the second pair of levels there lies 234 meV lower than the first, and the third 521 meV lower. The closest fit to one threefold level has a split-off energy of 321 meV. That doesn't count as a value, since levels so far apart may be unrelated, and fit by chance.", "Without the coupling, the conduction edge isn't a threefold level that lies clear of the other bands, so it gets no split-off energy.", "The remaining notes are on the crystal's structure and ground state.", "The crystal's relaxation moved far from the starting structure."]}, "run_times": {"this_property": ["r²SCAN single point (10 atoms, 36 k-points): 20 s on 4 vCPUs (Intel Xeon).", "r²SCAN single point (10 atoms, 120 k-points): 11 s on 16 vCPUs (Intel Xeon).", "r²SCAN single point with band energies (10 atoms, 36 k-points, bands at 125 k-points): 8 s on 16 vCPUs (Intel Xeon).", "r²SCAN single point with band energies, 2 runs (10 atoms, 36 k-points): 30 s (bands at 37 k-points) and 30 s (bands at 30 k-points) on 4 vCPUs (Intel Xeon).", "r²SCAN+SOC single point with band energies (10 atoms, 36 k-points, with a search for the band edges over many further k-points): 20 s on 16 vCPUs (Intel Xeon).", "Together these used 16 vCPU-minutes."]}}